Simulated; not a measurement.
{"formula": "ScZrN2", "space_group": "P4/mmm", "property": "dilute substitutional solute", "of": {"solute": "Al"}, "method": {"name": "r²SCAN supercell, relaxed in a fixed cell and corrected for its strain", "program": "dft", "known_error": "In pure non-magnetic metals, plain r²SCAN missed 22 measured heats of solution by 0.13 eV on average and up to 0.5, 32 changes of volume by 0.6 Å³ and up to 3.8, with transition metals' the worst, and 18 bindings with a vacancy by 0.07 eV and up to 0.2, and all three heats at saturation were 0.3 to 0.7 eV too high; no compound was checked."}, "notes": ["One atom of Al took the place of one of Sc or Zr or N in a supercell of 68 atoms that repeats every 9.6 Å, and the atoms were relaxed in the fixed cell. Each of four unlike sites was calculated.", "An element's sites are numbered in the order in which the structure lists them."], "structure": {"cell": {"a": 3.213, "c": 4.532}, "sites": [["Sc", "1a", 0, 0, 0], ["Zr", "1d", 0.5, 0.5, 0.5], ["N", "1b", 0, 0, 0.5], ["N", "1c", 0.5, 0.5, 0]], "relaxed_in": "r²SCAN", "starting_structure": "a calculated one, made by putting other elements into a structure from the Materials Project or the Crystallography Open Database and relaxing it with the learned potential PET-OMat"}, "values": {"replaces": "Sc", "heat_of_solution_from_its_element_eV": -0.56, "chemical_potential_of_the_replaced_atom_for_that_heat_from_its_element_eV": -3.49, "heat_of_solution_at_saturation_eV": 1.67, "change_of_volume_Å3_per_solute_atom": -4.5}, "ground_state": {"method": "r²SCAN", "program": "dft", "energy_above_hull_meV_per_atom": 0, "magnetic_order": "none"}, "notes_on_the_results": {"notes": ["Its heat of solution on Sc is −0.56 eV, counted from fcc Al (space group Fm-3m), so dissolving it gives off heat. That is for the growth of the host that favours the solute most, with a chemical potential, counted from the element at 0 K, of −3.49 eV for Sc, in equilibrium with N₂ gas at 1000 K and 1 bar and solid ZrN from our own calculations. The heat would be −0.51 eV on Zr, 5.06 eV on N2 and 5.17 eV on N1, in the growth that favours each. So those differences needn't be site preferences. The Al prefers the site of Sc to that of Zr by 0.12 eV where the host is grown poorest in Sc, and the site of Zr to that of Sc by 0.02 eV where it is poorest in Zr or N. At saturation the heat on Sc is 1.67 eV, with chemical potentials, counted from the elements at 0 K, of −0.39 eV for Al and −1.65 eV for Sc, in equilibrium with solid AlN from the Materials Project and solid ZrN from our own calculations. That heat depends on how stable solid ZrN really is, for which only a predicted structure was used. The higher the heat at saturation, the less dissolves.", "With the Al on Sc, relaxing moves the nearest atoms: 6 N by 0.10 Å inwards. The Al stays on the site, and as nearest neighbours has 6 N at 2.17 Å. By the cell's stress and the host's bulk modulus, each atom of Al would shrink the crystal by 4.5 Å³, or 39% of a mean atom's volume. For the fixed cell's strain, 0.01 eV has been taken off its energy there. This state has no moments, and no run started with one on the solute.", "On Zr the Al would change the volume by −6.5 Å³, and has 6 N at 2.17 Å. On N2 it would change the volume by +15.1 Å³, and has 2 Zr at 2.44 Å and 4 Sc at 2.45 Å. On N1 it would change the volume by +16.3 Å³, and has 2 Sc at 2.43 Å and 4 Zr at 2.43 Å.", "No site between the atoms was calculated. Each cell was relaxed again after the Al had been pushed 0.3 Å off its place, so that no symmetry could hold it. That gained no more than 0.02 eV. A lower form may still have been missed. Zero-point motion and the entropy of vibrations are left out."]}, "run_times": {"this_property": ["Choice of a supercell: 4 s on 16 vCPUs (AMD EPYC).", "r²SCAN single point, 3 runs (4 atoms, 3,570 k-points): 61 s to 1.8 min each on 4 vCPUs (Intel Xeon), summing to 4.2 min.", "r²SCAN single point, 8 runs (68 atoms): from 50 s (3×3×3 k-mesh, spin-polarised) to 6.4 min (210 k-points) on 16 vCPUs, summing to 24 min.", "r²SCAN relaxation in a fixed cell, 12 runs (68 atoms, 3×3×3 k-mesh): from 35 s (4 steps) to 2.4 min (5 steps) on 16 vCPUs (Intel Xeon), summing to 17 min.", "Together these used 11 vCPU-hours.", "Its runs, timed or not, include those on the perfect crystal, but not any shared ones behind its elements' energies and its competing phases."]}}